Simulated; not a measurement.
{"series": "COH*, on the clean faces of conductors", "what_changes": "the face", "about": "These values are gathered from the members' own records, and the series may have further members that aren't given here. A pair of members is compared in the methods that have both. The methods disagree on it if two put it in opposite orders, each by more than any stated margin, and it's otherwise too close to tell if one is within that margin. Signs are counted likewise. A percentage is null where the mean size is within the margin. Agreement between methods doesn't show that they're right.", "quantities": [{"quantity": "the energy of CH4(g) + H2O(g) → COH* + 2.5 H2(g), in eV", "methods_and_checks": ["Plane-wave PAW DFT. rev-vdW-DF2 made the structures and vibrations, from starts that learned potentials proposed, and r²SCAN+rVV10, optB88-vdW and RPBE are single points on those structures. optB88-vdW is close kin to rev-vdW-DF2, so their agreement shows little, and RPBE has no dispersion, so it binds large fragments too weakly. A star marks what is adsorbed. Each fragment is alone in its cell on a clean face, where a film that grows is crowded and rough. Energies are electronic, with no zero-point energy unless they say so. Against 9 binding energies of H, O and small molecules on Ru, Rh and Ir, derived from measurements, the mean absolute error was 0.33 eV (29% of the mean size) in rev-vdW-DF2, 0.49 (43%) in r²SCAN+rVV10, 0.33 (29%) in optB88-vdW and 0.29 (25%) in RPBE. In rev-vdW-DF2, all of them were too strong. RPBE's error is mostly that of NH₃ and two alkanes, which it binds too weakly or not at all. In rev-vdW-DF2, 7 differences between them of over 0.2 eV (0.61 on average) were 25% off, and 100% had the right sign. So rev-vdW-DF2 missed our pass mark (0.2 eV and 25%, with differences under 50% off and 85% right in sign). Trends between faces are barely tested. No measured case had a halogen, a precursor or a large ligand, or was on Mo or a compound."], "members": [{"member": "Al₃Sc(111)", "rev-vdW-DF2": 2.15, "r²SCAN+rVV10": 2.37, "optB88-vdW": 2.04, "RPBE": 2.81}, {"member": "Al₃Ta(110)", "rev-vdW-DF2": 2.38, "r²SCAN+rVV10": 2.7, "optB88-vdW": 2.33, "RPBE": 2.98}, {"member": "Al₃Ti(110)", "rev-vdW-DF2": 2.12, "r²SCAN+rVV10": 2.41, "optB88-vdW": 2.05, "RPBE": 2.73}, {"member": "C49-TiSi₂(021)", "rev-vdW-DF2": 1.89, "r²SCAN+rVV10": 2.04, "optB88-vdW": 1.88, "RPBE": 2.47}, {"member": "C54-TiSi₂(111)", "rev-vdW-DF2": 2.24, "r²SCAN+rVV10": 2.52, "optB88-vdW": 2.25, "RPBE": 2.92}, {"member": "C54-TiSi₂(131)", "rev-vdW-DF2": 1.52, "r²SCAN+rVV10": 1.7, "optB88-vdW": 1.48, "RPBE": 2.23}, {"member": "Co(0001)", "rev-vdW-DF2": 1.3, "r²SCAN+rVV10": 1.8, "optB88-vdW": 1.33, "RPBE": 2.01}, {"member": "CoAl(110)", "rev-vdW-DF2": 0.99, "r²SCAN+rVV10": 1.05, "optB88-vdW": 1.04, "RPBE": 1.57}, {"member": "CoSi(100)", "rev-vdW-DF2": 2.15, "r²SCAN+rVV10": 2.32, "optB88-vdW": 2.13, "RPBE": 2.68}, {"member": "CoSi₂(110)", "rev-vdW-DF2": 2.05, "r²SCAN+rVV10": 2.09, "optB88-vdW": 2.05, "RPBE": 2.54}, {"member": "CoSi₂(111)", "rev-vdW-DF2": 2.23, "r²SCAN+rVV10": 2.33, "optB88-vdW": 2.24, "RPBE": 2.73}, {"member": "CsCl-type RuSi(110)", "rev-vdW-DF2": 2.01, "r²SCAN+rVV10": 2.24, "optB88-vdW": 2.02, "RPBE": 2.73}, {"member": "Cu(111)", "rev-vdW-DF2": 2.81, "r²SCAN+rVV10": 2.89, "optB88-vdW": 2.82, "RPBE": 3.37}, {"member": "D0₂₃-ZrAl₃(110)", "rev-vdW-DF2": 2.32, "r²SCAN+rVV10": 2.59, "optB88-vdW": 2.26, "RPBE": 3.03}, {"member": "HfN(100)", "rev-vdW-DF2": 2.64, "r²SCAN+rVV10": 2.68, "optB88-vdW": 2.57, "RPBE": 3.38}, {"member": "HfSi(210)", "rev-vdW-DF2": 1.82, "r²SCAN+rVV10": 2.02, "optB88-vdW": 1.79, "RPBE": 2.54}, {"member": "Ir(100)", "rev-vdW-DF2": 0.71, "r²SCAN+rVV10": 0.73, "optB88-vdW": 0.79, "RPBE": 1.35}, {"member": "Ir(111)", "rev-vdW-DF2": 0.77, "r²SCAN+rVV10": 0.82, "optB88-vdW": 0.83, "RPBE": 1.4}, {"member": "Ir(211)", "rev-vdW-DF2": 0.67, "r²SCAN+rVV10": 0.7, "optB88-vdW": 0.7, "RPBE": 1.19}, {"member": "IrAl(110)", "rev-vdW-DF2": 1.43, "r²SCAN+rVV10": 1.51, "optB88-vdW": 1.52, "RPBE": 1.93}, {"member": "IrSi(011)", "rev-vdW-DF2": 1.91, "r²SCAN+rVV10": 2.09, "optB88-vdW": 1.89, "RPBE": 2.39}, {"member": "MnP-type RhSi(011)", "rev-vdW-DF2": 2.57, "r²SCAN+rVV10": 2.78, "optB88-vdW": 2.55, "RPBE": 3.11}, {"member": "Mo(110)", "rev-vdW-DF2": 0.91, "r²SCAN+rVV10": 1.01, "optB88-vdW": 0.92, "RPBE": 1.46}, {"member": "Mo(111)", "rev-vdW-DF2": 1.08, "r²SCAN+rVV10": 1.21, "optB88-vdW": 1.14, "RPBE": 1.82}, {"member": "Mo(321)", "rev-vdW-DF2": 0.94, "r²SCAN+rVV10": 1.02, "optB88-vdW": 0.98, "RPBE": 1.68}, {"member": "Mo₃Si(110)", "rev-vdW-DF2": 2.03, "r²SCAN+rVV10": 2.31, "optB88-vdW": 2.05, "RPBE": 2.59}, {"member": "Mo₅Si₃(110)", "rev-vdW-DF2": 1.39, "r²SCAN+rVV10": 1.58, "optB88-vdW": 1.37, "RPBE": 1.91}, {"member": "NbSi₂(10-12)", "rev-vdW-DF2": 1.82, "r²SCAN+rVV10": 2.01, "optB88-vdW": 1.78, "RPBE": 2.43}, {"member": "Ni(111)", "rev-vdW-DF2": 1.21, "r²SCAN+rVV10": 1.52, "optB88-vdW": 1.23, "RPBE": 1.86}, {"member": "NiAl(100)", "note": "In DFT 1 of its 3 starts didn't stay whole, and the lowest of those became OH* + C*, so this minimum may be a high and short-lived one, whose energy is no guide to how strongly the face binds it.", "rev-vdW-DF2": 1.72, "r²SCAN+rVV10": 1.94, "optB88-vdW": 1.62, "RPBE": 2.13}, {"member": "NiAl(110)", "rev-vdW-DF2": 2.2, "r²SCAN+rVV10": 2.33, "optB88-vdW": 2.2, "RPBE": 2.77}, {"member": "NiSi(010)", "rev-vdW-DF2": 1.79, "r²SCAN+rVV10": 1.88, "optB88-vdW": 1.76, "RPBE": 2.35}, {"member": "NiSi(111)", "rev-vdW-DF2": 2.03, "r²SCAN+rVV10": 2.16, "optB88-vdW": 2.03, "RPBE": 2.61}, {"member": "NiSi₂(111)", "rev-vdW-DF2": 2.87, "r²SCAN+rVV10": 3.21, "optB88-vdW": 2.78, "RPBE": 3.35}, {"member": "Ni₂Al₃(10-11)", "rev-vdW-DF2": 1.53, "r²SCAN+rVV10": 1.65, "optB88-vdW": 1.44, "RPBE": 2.04}, {"member": "Pt(111)", "rev-vdW-DF2": 0.85, "r²SCAN+rVV10": 0.83, "optB88-vdW": 0.9, "RPBE": 1.48}, {"member": "PtSi(011)", "note": "It moves an atom of the slab by 0.8 Å, so it doesn't simply lie on the face as that was cut.", "rev-vdW-DF2": 2.57, "r²SCAN+rVV10": 2.67, "optB88-vdW": 2.52, "RPBE": 3.06}, {"member": "Rh(100)", "rev-vdW-DF2": 0.75, "r²SCAN+rVV10": 0.79, "optB88-vdW": 0.82, "RPBE": 1.42}, {"member": "Rh(111)", "rev-vdW-DF2": 0.84, "r²SCAN+rVV10": 0.9, "optB88-vdW": 0.89, "RPBE": 1.49}, {"member": "Rh(211)", "rev-vdW-DF2": 0.9, "r²SCAN+rVV10": 0.97, "optB88-vdW": 0.95, "RPBE": 1.5}, {"member": "RhAl(110)", "rev-vdW-DF2": 1.87, "r²SCAN+rVV10": 2.03, "optB88-vdW": 1.94, "RPBE": 2.42}, {"member": "Ru(0001)", "rev-vdW-DF2": 0.85, "r²SCAN+rVV10": 0.95, "optB88-vdW": 0.88, "RPBE": 1.48}, {"member": "Ru(10-11)", "rev-vdW-DF2": 0.48, "r²SCAN+rVV10": 0.54, "optB88-vdW": 0.56, "RPBE": 1.16}, {"member": "Ru(10-15)", "rev-vdW-DF2": 0.94, "r²SCAN+rVV10": 1.01, "optB88-vdW": 1.03, "RPBE": 1.68}, {"member": "RuAl(100)", "rev-vdW-DF2": 2.61, "r²SCAN+rVV10": 2.97, "optB88-vdW": 2.52, "RPBE": 3.22}, {"member": "RuAl(110)", "rev-vdW-DF2": 0.91, "r²SCAN+rVV10": 0.96, "optB88-vdW": 0.96, "RPBE": 1.48}, {"member": "ScSi(010)", "note": "In DFT 2 of its 5 starts didn't stay whole, and the lowest of those became OH* + C*, so this minimum may be a high and short-lived one, whose energy is no guide to how strongly the face binds it.", "rev-vdW-DF2": 2.12, "r²SCAN+rVV10": 2.32, "optB88-vdW": 1.99, "RPBE": 2.8}, {"member": "TaSi₂(10-12)", "rev-vdW-DF2": 1.73, "r²SCAN+rVV10": 1.97, "optB88-vdW": 1.71, "RPBE": 2.39}, {"member": "TiN(100)", "rev-vdW-DF2": 2.91, "r²SCAN+rVV10": 3.09, "optB88-vdW": 2.88, "RPBE": 3.59}, {"member": "Ti₅Si₃(0001)", "note": "It has no spin in r²SCAN+rVV10, which would make the slab a stronger magnet. Its energy includes rev-vdW-DF2's change with spin less the clean slab's, of -0.01 eV. It had the program's warning on its electronic state: unconfirmed state.", "rev-vdW-DF2": 0.85, "r²SCAN+rVV10": 0.99, "optB88-vdW": 0.85, "RPBE": 1.66}, {"member": "W(110)", "rev-vdW-DF2": 0.67, "r²SCAN+rVV10": 0.67, "optB88-vdW": 0.7, "RPBE": 1.2}, {"member": "ZrSi₂(021)", "rev-vdW-DF2": 1.92, "r²SCAN+rVV10": 2.1, "optB88-vdW": 1.91, "RPBE": 2.47}, {"member": "hexagonal MoSi₂(10-11)", "rev-vdW-DF2": 1.89, "r²SCAN+rVV10": 2.08, "optB88-vdW": 1.85, "RPBE": 2.48}, {"member": "tetragonal MoSi₂(110)", "rev-vdW-DF2": 1.29, "r²SCAN+rVV10": 1.43, "optB88-vdW": 1.27, "RPBE": 1.86}, {"member": "tetragonal MoSi₂(112)", "rev-vdW-DF2": 1.87, "r²SCAN+rVV10": 2.05, "optB88-vdW": 1.83, "RPBE": 2.44}, {"member": "tetragonal WSi₂(112)", "rev-vdW-DF2": 1.87, "r²SCAN+rVV10": 2.05, "optB88-vdW": 1.84, "RPBE": 2.46}, {"member": "β-Mo₂N(001)", "rev-vdW-DF2": 0.96, "r²SCAN+rVV10": 1.14, "optB88-vdW": 1.0, "RPBE": 1.75}, {"member": "γ-TiAl(110)", "rev-vdW-DF2": 1.5, "r²SCAN+rVV10": 1.66, "optB88-vdW": 1.45, "RPBE": 2.2}, {"member": "δ-Ni₂Si(100)", "rev-vdW-DF2": 2.22, "r²SCAN+rVV10": 2.33, "optB88-vdW": 2.25, "RPBE": 2.76}, {"member": "ε-TaN(10-11)", "rev-vdW-DF2": 0.92, "r²SCAN+rVV10": 1.03, "optB88-vdW": 0.86, "RPBE": 1.48}, {"member": "η₂-CuAl(001)", "rev-vdW-DF2": 2.56, "r²SCAN+rVV10": 2.83, "optB88-vdW": 2.42, "RPBE": 3.26}, {"member": "θ-CuAl₂(001)", "rev-vdW-DF2": 2.04, "r²SCAN+rVV10": 2.27, "optB88-vdW": 1.92, "RPBE": 2.43}, {"member": "θ-CuAl₂(101)", "rev-vdW-DF2": 2.52, "r²SCAN+rVV10": 2.78, "optB88-vdW": 2.41, "RPBE": 3.33}], "agreement": {"margin": 0.05, "all methods but RPBE": {"on_each_member's_sign": {"agree": 63, "disagree": 0}, "on_each_pair's_order": {"agree": 1756, "disagree": 28, "too_close_to_tell": 169}}, "all methods": {"on_each_member's_sign": {"agree": 63, "disagree": 0}, "on_each_pair's_order": {"agree": 1714, "disagree": 53, "too_close_to_tell": 186}}, "r²SCAN+rVV10 against rev-vdW-DF2": {"on_each_member's_sign": {"agree": 63, "disagree": 0}, "on_each_pair's_order": {"agree": 1792, "disagree": 15, "too_close_to_tell": 146}, "mean_difference": 0.159, "mean_absolute_difference_as_percent_of_the_mean_size": 9.5, "mean_absolute_difference_in_changes_between_members_as_percent_of_their_mean_size": 14.4}, "optB88-vdW against rev-vdW-DF2": {"on_each_member's_sign": {"agree": 63, "disagree": 0}, "on_each_pair's_order": {"agree": 1802, "disagree": 4, "too_close_to_tell": 147}, "mean_difference": -0.0102, "mean_absolute_difference_as_percent_of_the_mean_size": 2.8, "mean_absolute_difference_in_changes_between_members_as_percent_of_their_mean_size": 8.7}, "RPBE against rev-vdW-DF2": {"on_each_member's_sign": {"agree": 63, "disagree": 0}, "on_each_pair's_order": {"agree": 1766, "disagree": 16, "too_close_to_tell": 171}, "mean_difference": 0.61, "mean_absolute_difference_as_percent_of_the_mean_size": 36.4, "mean_absolute_difference_in_changes_between_members_as_percent_of_their_mean_size": 13.9}}}]}